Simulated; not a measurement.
{"material": "amorphous Sb₁₉S₈₁", "nominal_atomic_percent": {"S": 81.0, "Sb": 19.0}, "how_its_cells_were_made": "A learned potential (a NEP) cooled 6 melts of about 100 atoms (starting temperature 1200 K) at 0.7 K/ps, under 0.3 GPa, and another, PET-MAD, annealed them. VASP, in r²SCAN+rVV10 without spin, then relaxed each glass's atoms and volume at 0 K. The melts were cooled under a load, which was chosen to bring six trial glasses near their measured densities. So fast a quench leaves more disorder than a real glass has, and the composition may really crystallise or unmix.", "cell": "Number 5 of 6. One cell's values scatter about the glass's.", "atoms_in_the_cell": {"S": 83, "Sb": 20}, "structure": {"method": "A learned potential's quench, last relaxed in r²SCAN+rVV10 by our DFT code.", "cubic_cell_side_angstrom": 14.08, "positions_angstrom": {"S": [[0.74, 8.69, 0.24], [8.18, 13.35, 2.24], [4.96, 0.68, 13.73], [8.88, 9.66, 7.06], [0.24, 4.08, 8.11], [1.56, 9.27, 8.27], [11.59, 5.46, 1.6], [1.63, 8.28, 5.11], [2.98, 0.27, 6.64], [11.2, 11.58, 4.22], [5.52, 2.95, 10.92], [8.4, 5.18, 1.39], [5.69, 9.24, 4.16], [6.87, 13.34, 10.69], [9.42, 4.27, 10.45], [4.88, 11.61, 12.7], [6.12, 8.94, 2.22], [0.99, 1.42, 11.01], [6.36, 11.31, 4.5], [5.2, 7.04, 9.05], [9.2, 5.52, 12.05], [0.01, 2.15, 7.32], [12.87, 4.21, 9.51], [12.74, 13.49, 13.11], [3.42, 5.35, 3.64], [11.17, 11.05, 2.22], [1.56, 12.21, 11.21], [10.62, 2.54, 3.23], [8.59, 3.09, 6.15], [0.09, 4.64, 13.72], [2.45, 1.36, 2.63], [10.89, 6.7, 12.21], [6.11, 11.67, 6.4], [5.94, 1.6, 7.78], [13.91, 7.19, 10.67], [3.43, 11.55, 0.05], [9.47, 4.6, 7.16], [6.2, 7.45, 13.17], [3.24, 3.36, 13.88], [1.98, 12.77, 7.48], [10.66, 13.56, 4.36], [5.09, 2.61, 4.62], [13.69, 13.74, 2.48], [4.8, 10.8, 9.38], [6.31, 8.83, 11.56], [12.3, 11.56, 9.53], [0.35, 11.94, 1.72], [3.38, 3.92, 7.42], [2.86, 8.88, 11.58], [14.04, 4.01, 3.49], [10.27, 8.13, 7.17], [8.29, 1.65, 12.76], [5.16, 8.0, 7.24], [10.12, 7.93, 3.22], [9.33, 1.21, 7.12], [2.32, 6.41, 2.28], [10.37, 8.63, 11.61], [4.92, 12.4, 3.27], [0.23, 10.54, 3.22], [8.53, 9.76, 0.06], [3.19, 12.02, 4.2], [1.5, 6.46, 9.8], [0.61, 9.48, 6.44], [9.58, 2.09, 1.5], [10.26, 11.82, 9.29], [9.84, 11.46, 7.3], [12.3, 2.13, 6.4], [2.13, 4.82, 10.88], [6.95, 7.71, 10.0], [9.81, 0.01, 1.3], [11.74, 2.46, 12.36], [13.11, 13.32, 8.82], [0.97, 0.41, 3.78], [8.31, 5.07, 8.8], [14.03, 12.86, 7.04], [5.16, 5.89, 12.39], [7.06, 5.98, 4.52], [10.93, 1.82, 8.05], [11.85, 0.55, 11.66], [8.64, 13.67, 4.35], [10.41, 9.87, 13.22], [6.22, 2.93, 2.96], [12.5, 6.28, 5.28]], "Sb": [[13.97, 3.47, 11.66], [8.86, 10.05, 2.49], [2.68, 5.65, 13.35], [12.52, 3.19, 1.64], [13.56, 6.42, 3.0], [5.79, 3.9, 6.78], [0.49, 9.31, 11.93], [7.54, 1.67, 10.39], [3.61, 1.77, 8.59], [3.2, 9.01, 14.04], [6.11, 5.42, 2.37], [11.65, 8.54, 5.18], [7.03, 13.59, 13.17], [2.42, 3.16, 4.35], [3.95, 12.75, 10.59], [2.58, 9.77, 3.29], [1.15, 13.92, 12.9], [9.43, 5.44, 3.55], [3.77, 10.13, 7.27], [5.69, 3.02, 13.42]]}}, "density": {"method": "The volume that VASP's r²SCAN+rVV10 gave after the learned potential's quench.", "known_error": "It was about 4% under the measured density in 32 chalcogenide glasses and films.", "g_per_cm3": 3.03}, "thermal_conductivity": {"method": "Calculated by the harmonic theory of Allen and Feldman, in r²SCAN+rVV10 without spin, by our plane-wave PAW DFT code. That relaxed the cell's atoms again at its volume, to 0.003 eV/Å, and found its force constants by perturbation theory, at 300 eV and Γ. They were interpolated to 4×4×4 wavevectors, with the long-ranged forces of the Born charges. A mode's diffusivity sums its couplings to the others by the heat flux, and we gave that sum's delta function a Gaussian's standard deviation of 0.54 meV, which is four spacings of the lower half of the modes. The modes have Bose–Einstein statistics, and the structure is frozen at every temperature. Anharmonicity, the long free paths of sound waves, any electrons' heat and a film's interfaces are left out.", "known_error": "It usually reads low, and it failed its check on changes. For about 35 chalcogenide glasses and films at room temperature, it gave a median of about 0.75 of the measured value, and 0.6 to 1.15 for eight in ten. Most bulk selenides read about 0.7, as did Ge₂Sb₂Te₅, the best-measured film, while one laboratory's films and two Te-rich glasses mostly read high. It followed the changes among bulk Ge–Ga–Se glasses, but among like tellurides it did worse than assuming none. Other temperatures are unchecked, and many such glasses soften or crystallise below 600 K.", "cautions": ["Some of these results are doubtful; see the notes after them."], "at_300_k_w_per_m_k": 0.164, "along_x_y_and_z_at_300_k_w_per_m_k": [0.17, 0.18, 0.142], "by_temperature_w_per_m_k": {"100 K": 0.141, "150 K": 0.153, "200 K": 0.159, "250 K": 0.162, "300 K": 0.164, "400 K": 0.166, "500 K": 0.167, "600 K": 0.167}, "notes_on_the_results": {"cautions": ["In this cell, some interpolated modes away from Γ are imaginary, and are left out."]}}, "run_times": ["r²SCAN+rVV10 relaxation, perturbation theory with a field and Allen–Feldman sums in our DFT code (103 atoms): 673 s on 16 vCPUs (AMD EPYC)."]}